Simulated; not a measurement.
{"formula": "NaBa4Sb3O12", "space_group": "Im-3m", "property": "point defect", "of": {"defect": "F on O's site", "site": ["O", "12e", 0.2724, 0, 0]}, "method": {"name": "HSE06 supercell at one k-point, with the atoms held where r²SCAN left them after a search in PBEsol, and corrected for its size", "program": "VASP 6.6.1, with our DFT code for the band gap and the permittivities, and pydefect 0.10.1 for the correction"}, "notes": ["VASP then ran HSE06 on four of the defect's structures and on the perfect cell, with the atoms held. Those are the states that were stable in r²SCAN or might become so, and the hybrid hasn't tested any other charge. The valence-band top is the perfect cell's highest level, moved by r²SCAN's step from its k-point to the true top, and the gap of 3.6 eV is HSE06's by our DFT code. These values leave out spin–orbit coupling, which hardly changes the ground state's gap.", "Only the nearest neighbours are listed, so longer bonds may be left out.", "The remaining notes are on the crystal's structure and ground state.", "The gap in r²SCAN is typically 20 to 30% too narrow, by our tests."], "caution": "Some of these results are doubtful; see the notes after them.", "structure": {"cell": {"a": 8.3}, "sites": [["Na", "2a", 0, 0, 0], ["Ba", "8c", 0.25, 0.25, 0.25], ["Sb", "6b", 0, 0.5, 0.5], ["O", "12d", 0.25, 0, 0.5], ["O", "12e", 0.2724, 0, 0]], "relaxed_in": "r²SCAN", "starting_structure": "a measured one from the Crystallography Open Database"}, "values": {"host_band_gap_eV": 3.58, "stable_charges": null, "transition_levels": [{"charges": "+1/-1", "above_valence_band_eV": null, "below_conduction_band_eV": null}]}, "ground_state": {"method": "r²SCAN", "program": "our DFT code", "energy_above_hull_meV_per_atom": 0, "magnetic_order": "none"}, "notes_on_the_results": {"notes": ["Charges from +1 to −1 were calculated, in a supercell of 80 atoms whose images lie 11.7 Å apart. There, at one mean-value k-point, away from Γ, VASP relaxed ten defect structures with PBEsol, and then, with r²SCAN, the best at each charge that the defect held. A relaxation stops, often at its first step in the second functional, once it is predicted to gain under 4 meV more in the first or 8 meV in the second, and that gain is counted. One that runs out of steps may have up to 50 meV left. The size correction (after Kumagai and Oba) uses a static permittivity of 23. Of two sites it is on the one that is lowest at a charge of +1, by 0.34 eV in PBEsol. Its other charges were started only there, and on another site its levels may differ.", "As the Fermi level rises through the gap, the defect's charge seems to go from +1 to −1. (+1/−1) isn't settled: at a charge of 0, the study in r²SCAN, with self-interaction taken out, traps its electron, and the hybrid binds it less than that study does, and by under 0.6 eV if at all, on a structure from that study. Whatever that state's energy, the charges +1 and −1 cross 3.23 eV above the valence-band top and 0.36 eV below the conduction-band bottom, so the donor level is at least that deep. The charge of −1 may not be stable at all, since the state at a charge of 0 may lie lower.", "Counting from the valence-band top, the study from r²SCAN's energies, in the same gap, has (+1/0) at 3.07 eV; (0/−1) unsettled at 3.41 eV. That study's energy at a charge of 0 isn't plain r²SCAN's, whose self-interaction tends to spread a carrier. The trapped electron's energy is taken from its orbital, as calculated in the same structure without that carrier. Not all of that study's levels are settled.", "At a charge of +1, it has 1 Sb at 2.02 Å and 1 Na at 2.26 Å, where O had 1 Sb at 1.89 Å and 1 Na at 2.26 Å. At a charge of −1, it has 1 Na at 2.05 Å, 1 Sb at 2.37 Å and 3 Ba at 2.88 to 2.98 Å, where O had 1 Sb at 1.89 Å, 1 Na at 2.26 Å and 3 Ba at 2.94 Å, and lies 0.4 Å off the site.", "With self-interaction taken out, the study in r²SCAN traps an electron 0.51 eV from the conduction-band bottom, at a charge of 0. Methods can differ by half an eV or more on such a carrier, even on one structure.", "These further numbers aren't settled. A state at a charge of 0 isn't counted, since a carrier is bound less than in r²SCAN with its self-interaction taken out. If it is counted, then by HSE06's own states, at +1, 0 and −1, the metastable (+1/0) lies 0.11 eV below the conduction-band bottom.", "HSE06 often makes so wide a gap too narrow, by a few tenths of an eV or, in the widest, by over 2 eV, so levels may lie further from one edge or both than is given, and one just inside the true gap may be missed."], "on_the_method": {"known_error": "Twenty donors' levels were 0.13 eV from measured ones on average, but the eight deeper than 0.1 eV were 0.3 off and the worst 1.2."}}, "run_times": {"this_property": ["Our DFT code, r²SCAN single point (20 atoms, 32 k-points): 13 s on 4 vCPUs (Intel Xeon).", "Our DFT code, HSE06 single point (20 atoms, 32 k-points): 36 s on 16 vCPUs (Intel Xeon).", "Our DFT code, r²SCAN single point with band energies (20 atoms, 4×4×4 k-mesh, bands at 4 k-points): 13 s on 4 vCPUs (Intel Xeon).", "Our DFT code, r²SCAN DFPT Γ-point phonons, permittivity and Born charges with their ground state (20 atoms, 4×4×4 k-mesh, further k-points of its own for the field's response): 60 s on 16 vCPUs (Intel Xeon).", "pydefect, finite-size charge corrections, 14 runs: 1 to 4 s each on 4 vCPUs, summing to 30 s.", "Its runs, timed or not, include those on the perfect crystal, and the semilocal search for the defect's structures."]}}